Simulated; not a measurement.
{"material": "Be on AlN(000-1)", "family": "contacts to nitride semiconductors", "design": {"semiconductor": "AlN", "face": "(000-1)", "contact": "Be"}, "name": "Be on AlN(000-1)", "semiconductor": "AlN", "semiconductor_face": "(000-1)", "contact": "Be", "contact_structure": "hcp", "contact_space_group": "P6_3/mmc", "spin": "none, so any magnetic order is left out", "terminating_element": null, "segregated_element": null, "method": "Periodic cells of alternating semiconductor and contact, each with two interfaces and its own orientation of the contact, which takes the strain. The learned potential PET-MAD chose each cell's endings and arrangement. Our DFT code then relaxed all but the semiconductor's middle in r²SCAN (PAW, 480 eV). A barrier joins r²SCAN's Fermi level to the bulk's HSE06 band edges through the electrostatic potential in that middle, with spin–orbit coupling in the valence edge. It is the named face's, and the interface energy is the mean of that face's and the opposite one's. The interface energy is against the bulk semiconductor and the strained contact, whose strain energy is the learned potential's, at the chemical potentials given, which are in the middle of any range that is left free, and against the pure element for any added atoms. That with no reservoir has each cell at the potentials that favour it least, of those that the two crystals allow. A relaxation has settled once its forces are under 0.12 eV/Å and the next step promises under 0.03 eV, or once they are under 0.35 eV/Å and two steps have gained under 0.03 eV.", "check_against_measurements": {"summary": "This method failed its comparison with measurements on such contacts. Against published electron barriers of 13 contacts on GaN and AlN, it was 1.16 eV off (root mean square), though studies of n-type and p-type layers differ by more than that among themselves. Within one study, the difference between two contacts was 1.00 eV off, which is worse than the 0.42 eV of predicting none. AlGaN₂, BN, most compounds and interface energies are unchecked. That comparison came before the search was made to favour stoichiometric faces, and a rerun of most of its cases was still worse than predicting none. The calculated gaps of GaN and AlN are 3.15 and 5.61 eV, against a measured 3.43 (Liu et al., MRS Proceedings) and 6.02 (Physical Review B 82, 075208, 2010). So these values are this method's, and aren't known to be a real contact's.", "properties": {}}, "notes": ["on this polar face the barrier is rough, as the potential's slope in the semiconductor's middle is followed in a straight line to the face", "every interface is clean and at 0 K; the search lets the outer 3 to 4 Å of each crystal mix, which for a reactive metal can take up most or all of the contact, as that may be only 11 Å thick", "the search is short and can miss the lowest arrangement, and the barriers have no image lowering or band bending", "the k-mesh is shifted to leave out the zone's centre, so states at a band's very edge aren't sampled; a negative barrier means that the Fermi level lies in the band, and its size is rough", "VASP supplied the band edges' small steps from the k-mesh to the true extrema, and the spin–orbit shift", "in choosing the cells, any more or less N than a stoichiometric face has was priced at whichever end of the semiconductor's range of chemical potentials favours it least", "the search could add or remove outer atoms, so the element that meets the contact needn't be the one that usually ends this face"], "electron_barrier_eV": 2.03, "hole_barrier_eV": 3.58, "hse06_band_gap_eV": 5.61, "interface_energy_J_per_m2": 1.79, "interface_energy_with_no_reservoir_J_per_m2": 1.79, "values_are": "means over the cells", "cells_without_a_result": 0, "barrier_standard_error_eV": 0.16, "barrier_standard_error_is": "from the 0.27 eV by which such a contact's cells usually scatter", "chemical_potentials_against_the_elements_eV": {"Al": -1.63, "N": -1.63, "Be": 0.0}, "cells": [{"contact_face": "(0001)", "contact_strains_percent": [0.7, 0.7], "area_angstrom2": 58.5, "formula": "Al63Be111N63", "electron_barrier_eV": 2.02, "hole_barrier_eV": 3.59, "interface_energy_J_per_m2": 1.76, "rough_electron_barrier_at_the_opposite_face_eV": 3.0, "k_mesh": [4, 4, 1], "largest_force_eV_per_angstrom": 0.093, "relaxation_settled": true, "thickest_mixed_layer_angstrom": 0.0, "contact_atoms": 111, "contact_atoms_over_3.6_angstrom_from_the_semiconductors": 81, "structure_from_the_learned_potential": {"lattice_angstrom": [[6.212, 5.38, 0.0], [-7.765, 2.69, 0.0], [-5.127, -0.75, 38.859]], "species": ["Be", "Be", "Be", "Be", "Be", "Be", "Be", "Be", "Be", "Be", "Be", "Be", "Be", "Be", "Be", "Be", "Be", "Be", "Be", "Be", "Be", "Be", "Be", "Be", "Be", "Be", "Al", "Al", "Al", "Al", "Al", "Al", "Al", "N", "N", "N", "N", "N", "N", "N", "Al", "Al", "Al", "Al", "Al", "Al", "Al", "N", "N", "N", "N", "N", "N", "N", "Al", "Al", "Al", "Al", "Al", "Al", "Al", "N", "N", "N", "N", "N", "N", "N", "Al", "Al", "Al", "Al", "Al", "Al", "Al", "N", "N", "N", "N", "N", "N", "N", "Al", "Al", "Al", "Al", "Al", "Al", "Al", "N", "N", "N", "N", "N", "N", "N", "Al", "Al", "Al", "Al", "Al", "Al", "Al", "N", "N", "N", "N", "N", "N", "N", "Al", "Al", "Al", "Al", "Al", "Al", "Al", "N", "N", "N", "N", "N", "N", "N", "Al", "Al", "Al", "Al", "Al", "Al", "Al", "N", "N", "N", "N", "N", "N", "N", "Al", "Al", "Al", "Al", "Al", "Al", "Al", "N", "N", "N", "N", "N", "N", "N", "Be", "Be", "Be", "Be", "Be", "Be", "Be", "Be", "Be", "Be", "Be", "Be", "Be", "Be", "Be", "Be", "Be", "Be", "Be", "Be", "Be", "Be", "Be", "Be", "Be", "Be", "Be", "Be", "Be", "Be", "Be", "Be", "Be", "Be", "Be", "Be", "Be", "Be", "Be", "Be", "Be", "Be", "Be", "Be", "Be", "Be", "Be", "Be", "Be", "Be", "Be", "Be", "Be", "Be", "Be", "Be", "Be", "Be", "Be", "Be", "Be", "Be", "Be", "Be", "Be", "Be", "Be", "Be", "Be", "Be", "Be", "Be", "Be", "Be", "Be", "Be", "Be", "Be", "Be", "Be", "Be", "Be", "Be", "Be", "Be"], "cartesian_positions_angstrom": [[-2.998, 4.899, -14.511], [-4.307, 3.05, -14.511], [-2.052, 2.842, -14.509], [2.499, 2.433, -14.493], [-0.721, 4.693, -14.488], [2.844, 6.353, -14.488], [3.8, 4.277, -14.483], [0.224, 2.644, -14.483], [0.597, 6.558, -14.481], [-6.573, 3.261, -14.483], [-1.102, 0.771, -14.482], [-1.68, 6.754, -14.482], [1.541, 4.493, -14.472], [6.199, 5.391, -12.757], [-0.977, 2.084, -12.717], [-2.878, 6.21, -12.712], [-5.501, 2.5, -12.712], [3.919, 5.586, -12.696], [1.297, 1.888, -12.701], [-0.596, 6.011, -12.692], [-4.194, 4.363, -12.684], [-3.244, 2.284, -12.68], [-1.92, 4.148, -12.679], [2.608, 3.741, -12.609], [0.354, 3.946, -12.607], [1.656, 5.796, -12.602], [6.213, 5.379, -10.282], [-3.105, 5.373, -10.276], [-1.558, 2.693, -10.277], [-4.653, 2.692, -10.277], [3.104, 5.374, -10.255], [1.551, 2.693, -10.256], [0.005, 5.379, -10.252], [-1.554, 0.896, -9.681], [-6.21, 3.586, -9.681], [-1.553, 6.274, -9.679], [-0.002, 3.587, -9.673], [1.556, 6.277, -9.673], [3.106, 3.582, -9.673], [-3.106, 3.586, -9.674], [-1.552, 0.896, -7.746], [-6.212, 3.586, -7.746], [-1.554, 6.276, -7.745], [1.554, 6.277, -7.74], [-0.002, 3.586, -7.74], [3.106, 3.585, -7.74], [-3.106, 3.586, -7.741], [0.0, -0.0, -7.182], [1.552, 2.689, -7.18], [3.107, 5.378, -7.18], [0.0, 5.38, -7.18], [-3.105, 5.378, -7.178], [-1.554, 2.689, -7.179], [-4.659, 2.69, -7.179], [-4.659, 2.69, -5.262], [-3.105, 5.379, -5.262], [-1.553, 2.689, -5.262], [0.0, 5.38, -5.263], [0.001, -0.0, -5.264], [1.553, 2.689, -5.263], [3.107, 5.379, -5.263], [-6.212, 3.586, -4.688], [3.106, 3.586, -4.689], [-3.106, 3.586, -4.688], [-1.553, 6.276, -4.688], [-1.553, 0.896, -4.688], [-0.0, 3.586, -4.689], [1.553, 6.276, -4.689], [-6.212, 3.586, -2.781], [3.106, 3.586, -2.781], [-3.106, 3.586, -2.781], [-1.553, 6.276, -2.781], [-1.553, 0.897, -2.781], [0.0, 3.586, -2.781], [1.553, 6.276, -2.781], [-4.659, 2.69, -2.193], [-3.106, 5.38, -2.193], [-1.553, 2.69, -2.193], [0.0, 5.38, -2.193], [0.0, 0.0, -2.193], [1.553, 2.69, -2.193], [3.106, 5.38, -2.193], [-4.659, 2.69, -0.294], [-3.106, 5.38, -0.294], [-1.553, 2.69, -0.294], [0.0, 5.38, -0.294], [0.0, 0.0, -0.294], [1.553, 2.69, -0.294], [3.106, 5.38, -0.294], [-6.212, 3.586, 0.294], [3.106, 3.586, 0.294], [-3.106, 3.586, 0.294], [-1.553, 6.276, 0.294], [-1.553, 0.897, 0.294], [0.0, 3.586, 0.294], [1.553, 6.276, 0.294], [-6.212, 3.586, 2.193], [3.106, 3.586, 2.193], [-3.106, 3.586, 2.193], [-1.553, 6.276, 2.193], [-1.553, 0.897, 2.193], [0.0, 3.586, 2.193], [1.553, 6.276, 2.193], [-4.659, 2.69, 2.781], [-3.106, 5.38, 2.781], [-1.553, 2.69, 2.781], [0.0, 5.38, 2.781], [0.0, 0.0, 2.781], [1.553, 2.69, 2.781], [3.106, 5.38, 2.781], [-4.658, 2.691, 4.671], [-3.106, 5.38, 4.671], [-1.551, 2.693, 4.675], [0.001, 5.38, 4.672], [0.002, -0.002, 4.674], [1.555, 2.69, 4.671], [3.104, 5.38, 4.674], [-6.209, 3.589, 5.282], [3.106, 3.584, 5.283], [-3.109, 3.589, 5.282], [-1.554, 6.271, 5.285], [-1.553, 0.897, 5.27], [0.005, 3.589, 5.284], [1.549, 6.28, 5.285], [-1.553, 0.898, 7.148], [-6.206, 3.592, 7.166], [-3.113, 3.593, 7.166], [0.009, 3.593, 7.17], [3.106, 3.58, 7.166], [1.544, 6.284, 7.17], [-1.554, 6.268, 7.171], [-1.553, 2.696, 7.754], [3.101, 5.378, 7.757], [-1.549, 8.068, 7.756], [0.0, 5.381, 7.811], [-4.659, 2.696, 7.807], [1.556, 2.689, 7.808], [-3.11, 5.38, 7.81], [-1.553, 2.695, 9.613], [3.105, 5.38, 9.617], [-7.762, 2.692, 9.617], [0.002, 5.381, 9.702], [-4.658, 2.702, 9.696], [1.561, 2.688, 9.698], [-3.112, 5.38, 9.702], [-1.553, 0.899, 10.177], [1.57, 6.279, 10.271], [-0.008, 3.573, 10.272], [-1.559, 6.292, 10.274], [-3.087, 3.58, 10.293], [-6.228, 3.577, 10.295], [3.103, 3.61, 10.3], [-1.552, 0.924, 11.782], [1.791, 6.268, 11.847], [-0.142, 3.378, 11.847], [-1.625, 6.488, 11.85], [-2.86, 3.392, 11.874], [-6.496, 3.469, 11.877], [3.128, 3.888, 11.884], [-0.3, 1.524, 13.487], [-2.697, 1.713, 13.489], [0.0, 5.412, 13.523], [4.543, 4.924, 13.502], [-0.95, 7.503, 13.604], [-1.343, 3.549, 13.604], [2.286, 5.178, 13.61], [-4.951, 1.965, 13.64], [1.039, 3.352, 13.648], [-2.307, 5.545, 13.652], [-3.638, 3.759, 13.778], [-5.83, 4.013, 13.779], [3.251, 3.094, 13.795], [3.344, 4.469, 15.435], [-1.556, 0.926, 15.371], [2.392, 6.526, 15.409], [0.11, 6.713, 15.42], [-2.168, 6.926, 15.412], [-0.234, 2.776, 15.41], [-2.493, 2.981, 15.431], [-4.789, 3.188, 15.474], [0.693, 0.709, 15.43], [1.069, 4.659, 15.421], [-1.187, 4.855, 15.421], [-3.45, 5.063, 15.478], [2.018, 2.595, 15.478], [2.266, 5.199, 17.214], [-2.628, 1.678, 17.197], [-4.898, 1.881, 17.224], [-0.958, 7.474, 17.212], [4.539, 4.996, 17.2], [-1.316, 3.544, 17.213], [-3.582, 3.747, 17.236], [-5.86, 3.955, 17.235], [-0.364, 1.474, 17.196], [-0.002, 5.406, 17.215], [-2.266, 5.617, 17.225], [3.223, 3.134, 17.237], [0.946, 3.339, 17.224], [3.342, 4.44, 19.0], [-1.556, 0.922, 18.983], [2.388, 6.509, 18.996], [0.116, 6.716, 19.0], [-2.154, 6.923, 18.996], [-0.242, 2.782, 18.996], [-2.511, 2.99, 19.0], [-4.781, 3.198, 19.012], [0.713, 0.714, 18.999], [1.073, 4.647, 19.001], [-1.198, 4.852, 19.001], [-3.467, 5.06, 19.012], [2.028, 2.577, 19.012], [2.267, 5.195, 20.782], [-2.63, 1.677, 20.78], [-4.899, 1.884, 20.785], [-0.957, 7.471, 20.781], [4.538, 4.988, 20.778], [-1.316, 3.539, 20.783], [-3.585, 3.746, 20.791], [-5.856, 3.953, 20.789], [-0.361, 1.47, 20.778], [-0.002, 5.401, 20.782], [-2.271, 5.609, 20.786], [3.224, 3.126, 20.789], [0.953, 3.332, 20.784], [3.339, 4.435, 22.568], [-1.558, 0.918, 22.565], [2.384, 6.504, 22.568], [0.117, 6.709, 22.567], [-2.153, 6.916, 22.568], [-0.241, 2.782, 22.566], [-2.511, 2.987, 22.576], [-4.781, 3.193, 22.579], [0.715, 0.712, 22.568], [1.072, 4.642, 22.568], [-1.196, 4.848, 22.57], [-3.467, 5.056, 22.58], [2.028, 2.575, 22.573]]}, "structure_relaxed_in_r2scan": {"lattice_angstrom": [[6.212, 5.38, 0.0], [-7.765, 2.69, 0.0], [-5.146, -0.693, 38.852]], "species": ["Be", "Be", "Be", "Be", "Be", "Be", "Be", "Be", "Be", "Be", "Be", "Be", "Be", "Be", "Be", "Be", "Be", "Be", "Be", "Be", "Be", "Be", "Be", "Be", "Be", "Be", "Al", "Al", "Al", "Al", "Al", "Al", "Al", "N", "N", "N", "N", "N", "N", "N", "Al", "Al", "Al", "Al", "Al", "Al", "Al", "N", "N", "N", "N", "N", "N", "N", "Al", "Al", "Al", "Al", "Al", "Al", "Al", "N", "N", "N", "N", "N", "N", "N", "Al", "Al", "Al", "Al", "Al", "Al", "Al", "N", "N", "N", "N", "N", "N", "N", "Al", "Al", "Al", "Al", "Al", "Al", "Al", "N", "N", "N", "N", "N", "N", "N", "Al", "Al", "Al", "Al", "Al", "Al", "Al", "N", "N", "N", "N", "N", "N", "N", "Al", "Al", "Al", "Al", "Al", "Al", "Al", "N", "N", "N", "N", "N", "N", "N", "Al", "Al", "Al", "Al", "Al", "Al", "Al", "N", "N", "N", "N", "N", "N", "N", "Al", "Al", "Al", "Al", "Al", "Al", "Al", "N", "N", "N", "N", "N", "N", "N", "Be", "Be", "Be", "Be", "Be", "Be", "Be", "Be", "Be", "Be", "Be", "Be", "Be", "Be", "Be", "Be", "Be", "Be", "Be", "Be", "Be", "Be", "Be", "Be", "Be", "Be", "Be", "Be", "Be", "Be", "Be", "Be", "Be", "Be", "Be", "Be", "Be", "Be", "Be", "Be", "Be", "Be", "Be", "Be", "Be", "Be", "Be", "Be", "Be", "Be", "Be", "Be", "Be", "Be", "Be", "Be", "Be", "Be", "Be", "Be", "Be", "Be", "Be", "Be", "Be", "Be", "Be", "Be", "Be", "Be", "Be", "Be", "Be", "Be", "Be", "Be", "Be", "Be", "Be", "Be", "Be", "Be", "Be", "Be", "Be"], "cartesian_positions_angstrom": [[-3.013, 4.87, -14.504], [-4.312, 3.015, -14.51], [-2.058, 2.815, -14.505], [2.485, 2.4, -14.498], [-0.733, 4.666, -14.489], [2.84, 6.316, -14.493], [3.786, 4.243, -14.484], [0.214, 2.618, -14.489], [0.592, 6.526, -14.483], [-6.58, 3.232, -14.491], [-1.113, 0.743, -14.488], [-1.695, 6.722, -14.487], [1.53, 4.464, -14.473], [6.2, 5.36, -12.746], [-0.966, 2.052, -12.7], [-2.877, 6.188, -12.703], [-5.503, 2.466, -12.7], [3.922, 5.551, -12.697], [1.284, 1.86, -12.694], [-0.587, 5.988, -12.69], [-4.205, 4.33, -12.676], [-3.234, 2.243, -12.674], [-1.908, 4.128, -12.667], [2.603, 3.705, -12.64], [0.349, 3.928, -12.627], [1.673, 5.766, -12.636], [6.213, 5.382, -10.317], [-3.103, 5.382, -10.3], [-1.553, 2.695, -10.298], [-4.658, 2.693, -10.299], [3.105, 5.381, -10.29], [1.55, 2.694, -10.284], [0.004, 5.383, -10.285], [-1.552, 0.899, -9.666], [-6.212, 3.589, -9.665], [-1.552, 6.28, -9.663], [0.0, 3.591, -9.659], [1.555, 6.279, -9.66], [3.105, 3.588, -9.663], [-3.106, 3.59, -9.667], [-1.551, 0.898, -7.771], [-6.213, 3.587, -7.77], [-1.553, 6.28, -7.769], [1.554, 6.278, -7.765], [0.0, 3.589, -7.764], [3.105, 3.588, -7.766], [-3.106, 3.589, -7.768], [-0.0, 0.002, -7.168], [1.553, 2.691, -7.168], [3.107, 5.381, -7.169], [-0.0, 5.382, -7.168], [-3.106, 5.381, -7.17], [-1.553, 2.692, -7.17], [-4.659, 2.692, -7.17], [-4.659, 2.691, -5.275], [-3.106, 5.381, -5.275], [-1.553, 2.69, -5.275], [-0.0, 5.381, -5.274], [-0.0, 0.001, -5.274], [1.553, 2.69, -5.274], [3.106, 5.38, -5.274], [-6.212, 3.587, -4.675], [3.106, 3.587, -4.676], [-3.106, 3.587, -4.676], [-1.553, 6.277, -4.675], [-1.553, 0.898, -4.675], [-0.0, 3.587, -4.676], [1.553, 6.277, -4.676], [-6.212, 3.586, -2.781], [3.106, 3.586, -2.781], [-3.106, 3.586, -2.781], [-1.553, 6.276, -2.781], [-1.553, 0.897, -2.781], [0.0, 3.586, -2.781], [1.553, 6.276, -2.781], [-4.659, 2.69, -2.193], [-3.106, 5.38, -2.193], [-1.553, 2.69, -2.193], [0.0, 5.38, -2.193], [0.0, 0.0, -2.193], [1.553, 2.69, -2.193], [3.106, 5.38, -2.193], [-4.659, 2.69, -0.294], [-3.106, 5.38, -0.294], [-1.553, 2.69, -0.294], [0.0, 5.38, -0.294], [0.0, 0.0, -0.294], [1.553, 2.69, -0.294], [3.106, 5.38, -0.294], [-6.212, 3.586, 0.294], [3.106, 3.586, 0.294], [-3.106, 3.586, 0.294], [-1.553, 6.276, 0.294], [-1.553, 0.897, 0.294], [0.0, 3.586, 0.294], [1.553, 6.276, 0.294], [-6.212, 3.586, 2.193], [3.106, 3.586, 2.193], [-3.106, 3.586, 2.193], [-1.553, 6.276, 2.193], [-1.553, 0.897, 2.193], [0.0, 3.586, 2.193], [1.553, 6.276, 2.193], [-4.659, 2.69, 2.781], [-3.106, 5.38, 2.781], [-1.553, 2.69, 2.781], [0.0, 5.38, 2.781], [0.0, 0.0, 2.781], [1.553, 2.69, 2.781], [3.106, 5.38, 2.781], [-4.651, 2.688, 4.678], [-3.098, 5.375, 4.677], [-1.544, 2.688, 4.683], [0.008, 5.377, 4.678], [0.008, -0.007, 4.681], [1.562, 2.686, 4.676], [3.112, 5.375, 4.682], [-6.203, 3.585, 5.271], [3.115, 3.577, 5.274], [-3.1, 3.585, 5.273], [-1.546, 6.267, 5.279], [-1.544, 0.892, 5.264], [0.015, 3.586, 5.275], [1.558, 6.275, 5.273], [-1.534, 0.888, 7.159], [-6.195, 3.582, 7.168], [-3.096, 3.587, 7.172], [0.028, 3.587, 7.175], [3.122, 3.567, 7.174], [1.563, 6.274, 7.172], [-1.538, 6.259, 7.183], [-1.533, 2.69, 7.726], [3.12, 5.364, 7.73], [-1.531, 8.057, 7.744], [0.021, 5.374, 7.791], [-4.646, 2.688, 7.77], [1.571, 2.677, 7.791], [-3.093, 5.372, 7.799], [-1.53, 2.684, 9.606], [3.134, 5.366, 9.612], [-7.743, 2.678, 9.634], [0.045, 5.377, 9.707], [-4.634, 2.683, 9.675], [1.575, 2.669, 9.705], [-3.091, 5.358, 9.722], [-1.523, 0.889, 10.14], [1.614, 6.271, 10.245], [0.013, 3.57, 10.252], [-1.528, 6.274, 10.261], [-3.07, 3.556, 10.253], [-6.202, 3.556, 10.281], [3.118, 3.592, 10.284], [-1.719, 1.041, 11.736], [2.06, 6.396, 11.811], [-0.129, 3.48, 11.84], [-1.529, 6.433, 11.84], [-2.887, 3.138, 11.816], [-6.386, 3.388, 11.872], [3.064, 3.829, 11.874], [-0.311, 1.545, 13.469], [-2.804, 1.722, 13.394], [-0.026, 5.398, 13.516], [4.501, 4.913, 13.458], [-1.011, 7.525, 13.574], [-1.403, 3.554, 13.568], [2.216, 5.15, 13.593], [-5.029, 1.998, 13.568], [1.018, 3.354, 13.642], [-2.332, 5.557, 13.639], [-3.695, 3.801, 13.718], [-5.857, 4.055, 13.76], [3.241, 3.112, 13.792], [3.315, 4.487, 15.414], [-1.592, 0.946, 15.335], [2.346, 6.524, 15.381], [0.08, 6.718, 15.385], [-2.191, 6.939, 15.387], [-0.262, 2.789, 15.39], [-2.542, 2.985, 15.397], [-4.808, 3.188, 15.447], [0.679, 0.725, 15.416], [1.04, 4.667, 15.396], [-1.217, 4.864, 15.398], [-3.473, 5.071, 15.457], [2.012, 2.601, 15.47], [2.232, 5.211, 17.193], [-2.662, 1.696, 17.158], [-4.93, 1.904, 17.197], [-0.985, 7.492, 17.19], [4.511, 5.013, 17.178], [-1.346, 3.563, 17.196], [-3.618, 3.776, 17.222], [-5.88, 3.977, 17.224], [-0.39, 1.493, 17.185], [-0.03, 5.419, 17.19], [-2.296, 5.631, 17.205], [3.198, 3.158, 17.227], [0.92, 3.352, 17.208], [3.324, 4.455, 18.982], [-1.573, 0.934, 18.974], [2.365, 6.521, 18.979], [0.098, 6.724, 18.979], [-2.173, 6.933, 18.981], [-0.26, 2.793, 18.981], [-2.53, 3.004, 18.984], [-4.8, 3.207, 18.999], [0.696, 0.725, 18.985], [1.055, 4.658, 18.982], [-1.215, 4.865, 18.983], [-3.485, 5.073, 18.997], [2.013, 2.586, 18.998], [2.243, 5.217, 20.773], [-2.656, 1.7, 20.759], [-4.926, 1.907, 20.772], [-0.986, 7.494, 20.768], [4.513, 5.008, 20.762], [-1.342, 3.56, 20.775], [-3.612, 3.771, 20.783], [-5.881, 3.977, 20.779], [-0.389, 1.494, 20.767], [-0.031, 5.423, 20.773], [-2.297, 5.626, 20.775], [3.199, 3.147, 20.784], [0.927, 3.351, 20.776], [3.322, 4.449, 22.559], [-1.575, 0.929, 22.564], [2.363, 6.519, 22.562], [0.1, 6.725, 22.561], [-2.171, 6.927, 22.564], [-0.26, 2.799, 22.563], [-2.531, 3.003, 22.572], [-4.802, 3.217, 22.579], [0.697, 0.732, 22.567], [1.054, 4.658, 22.559], [-1.216, 4.864, 22.564], [-3.484, 5.073, 22.575], [2.011, 2.594, 22.572]]}}, {"contact_face": "(0001)", "contact_strains_percent": [0.7, 0.7], "area_angstrom2": 58.5, "formula": "Al63Be98N63", "electron_barrier_eV": 1.86, "hole_barrier_eV": 3.75, "interface_energy_J_per_m2": 1.74, "rough_electron_barrier_at_the_opposite_face_eV": 2.87, "k_mesh": [4, 4, 1], "largest_force_eV_per_angstrom": 0.037, "relaxation_settled": true, "thickest_mixed_layer_angstrom": 0.0, "contact_atoms": 98, "contact_atoms_over_3.6_angstrom_from_the_semiconductors": 67, "structure_from_the_learned_potential": {"lattice_angstrom": [[6.212, 5.38, 0.0], [-7.765, 2.69, 0.0], [-0.776, -2.936, 37.084]], "species": ["Be", "Be", "Be", "Be", "Be", "Be", "Be", "Be", "Be", "Be", "Be", "Be", "Be", "Be", "Be", "Be", "Be", "Be", "Be", "Be", "Be", "Be", "Be", "Be", "Be", "Be", "Al", "Al", "Al", "Al", "Al", "Al", "Al", "N", "N", "N", "N", "N", "N", "N", "Al", "Al", "Al", "Al", "Al", "Al", "Al", "N", "N", "N", "N", "N", "N", "N", "Al", "Al", "Al", "Al", "Al", "Al", "Al", "N", "N", "N", "N", "N", "N", "N", "Al", "Al", "Al", "Al", "Al", "Al", "Al", "N", "N", "N", "N", "N", "N", "N", "Al", "Al", "Al", "Al", "Al", "Al", "Al", "N", "N", "N", "N", "N", "N", "N", "Al", "Al", "Al", "Al", "Al", "Al", "Al", "N", "N", "N", "N", "N", "N", "N", "Al", "Al", "Al", "Al", "Al", "Al", "Al", "N", "N", "N", "N", "N", "N", "N", "Al", "Al", "Al", "Al", "Al", "Al", "Al", "N", "N", "N", "N", "N", "N", "N", "Al", "Al", "Al", "Al", "Al", "Al", "Al", "N", "N", "N", "N", "N", "N", "N", "Be", "Be", "Be", "Be", "Be", "Be", "Be", "Be", "Be", "Be", "Be", "Be", "Be", "Be", "Be", "Be", "Be", "Be", "Be", "Be", "Be", "Be", "Be", "Be", "Be", "Be", "Be", "Be", "Be", "Be", "Be", "Be", "Be", "Be", "Be", "Be", "Be", "Be", "Be", "Be", "Be", "Be", "Be", "Be", "Be", "Be", "Be", "Be", "Be", "Be", "Be", "Be", "Be", "Be", "Be", "Be", "Be", "Be", "Be", "Be", "Be", "Be", "Be", "Be", "Be", "Be", "Be", "Be", "Be", "Be", "Be", "Be"], "cartesian_positions_angstrom": [[2.751, 5.702, -14.497], [-7.258, 2.799, -14.497], [-3.214, 4.85, -14.495], [-1.303, 3.631, -14.486], [0.607, 2.373, -14.484], [4.673, 4.451, -14.486], [0.74, 4.657, -14.483], [-5.251, 3.84, -14.478], [-3.319, 2.591, -14.477], [0.848, 6.922, -14.477], [2.652, 3.418, -14.471], [-1.186, 5.906, -14.47], [-1.422, 1.339, -14.47], [-4.646, 2.66, -12.757], [1.34, 3.462, -12.709], [5.416, 5.539, -12.708], [-2.524, 5.955, -12.705], [-0.57, 4.751, -12.706], [-0.729, 2.452, -12.706], [3.361, 4.552, -12.702], [-4.534, 4.936, -12.654], [-2.73, 1.423, -12.653], [-0.46, 6.996, -12.651], [-2.6, 3.686, -12.609], [1.435, 5.752, -12.607], [1.206, 1.224, -12.604], [-1.543, 8.063, -10.269], [3.107, 5.388, -10.268], [-4.659, 2.69, -10.267], [-3.114, 5.373, -10.269], [0.002, 5.382, -10.264], [1.557, 2.686, -10.264], [-1.555, 2.687, -10.263], [0.001, 3.585, -9.682], [-1.557, 6.272, -9.676], [-1.547, 0.892, -9.675], [3.106, 3.59, -9.675], [1.553, 6.277, -9.672], [-6.21, 3.585, -9.67], [-3.106, 3.583, -9.672], [-0.0, 3.586, -7.746], [-1.551, 0.894, -7.743], [-1.555, 6.275, -7.743], [3.106, 3.588, -7.743], [1.553, 6.276, -7.74], [-6.212, 3.586, -7.74], [-3.106, 3.586, -7.74], [1.553, 2.69, -7.18], [-1.552, 2.688, -7.18], [6.213, 5.377, -7.178], [-0.001, 5.378, -7.18], [-4.659, 2.689, -7.179], [3.107, 5.38, -7.178], [-3.107, 5.378, -7.179], [-4.658, 2.689, -5.262], [-3.106, 5.379, -5.262], [-1.552, 2.689, -5.263], [0.0, 5.379, -5.263], [0.0, -0.001, -5.262], [1.554, 2.69, -5.263], [3.107, 5.379, -5.262], [-6.212, 3.586, -4.689], [3.106, 3.586, -4.689], [-3.106, 3.585, -4.689], [-1.553, 6.275, -4.689], [-1.553, 0.896, -4.689], [0.0, 3.586, -4.689], [1.553, 6.275, -4.689], [-6.212, 3.586, -2.781], [3.106, 3.586, -2.781], [-3.106, 3.586, -2.781], [-1.553, 6.276, -2.781], [-1.553, 0.897, -2.781], [0.0, 3.586, -2.781], [1.553, 6.276, -2.781], [-4.659, 2.69, -2.193], [-3.106, 5.38, -2.193], [-1.553, 2.69, -2.193], [0.0, 5.38, -2.193], [0.0, 0.0, -2.193], [1.553, 2.69, -2.193], [3.106, 5.38, -2.193], [-4.659, 2.69, -0.294], [-3.106, 5.38, -0.294], [-1.553, 2.69, -0.294], [0.0, 5.38, -0.294], [0.0, 0.0, -0.294], [1.553, 2.69, -0.294], [3.106, 5.38, -0.294], [-6.212, 3.586, 0.294], [3.106, 3.586, 0.294], [-3.106, 3.586, 0.294], [-1.553, 6.276, 0.294], [-1.553, 0.897, 0.294], [0.0, 3.586, 0.294], [1.553, 6.276, 0.294], [-6.212, 3.586, 2.193], [3.106, 3.586, 2.193], [-3.106, 3.586, 2.193], [-1.553, 6.276, 2.193], [-1.553, 0.897, 2.193], [0.0, 3.586, 2.193], [1.553, 6.276, 2.193], [-4.659, 2.69, 2.781], [-3.106, 5.38, 2.781], [-1.553, 2.69, 2.781], [0.0, 5.38, 2.781], [0.0, 0.0, 2.781], [1.553, 2.69, 2.781], [3.106, 5.38, 2.781], [-4.659, 2.689, 4.672], [-3.105, 5.379, 4.673], [-1.551, 2.688, 4.672], [0.002, 5.378, 4.672], [0.002, 0.002, 4.672], [1.552, 2.689, 4.671], [3.107, 5.38, 4.672], [-6.211, 3.587, 5.286], [3.103, 3.586, 5.278], [-3.104, 3.582, 5.278], [-1.551, 6.278, 5.276], [-1.552, 0.896, 5.286], [-0.0, 3.585, 5.287], [1.553, 6.276, 5.282], [-1.55, 6.281, 7.156], [3.099, 3.586, 7.158], [-3.102, 3.579, 7.159], [1.552, 6.276, 7.165], [-1.552, 0.897, 7.17], [-6.211, 3.588, 7.172], [-0.0, 3.584, 7.173], [-3.106, 5.378, 7.75], [3.104, 5.377, 7.785], [-0.003, 5.381, 7.787], [-4.656, 2.689, 7.788], [6.213, 5.38, 7.795], [-1.551, 2.688, 7.801], [1.553, 2.689, 7.802], [-3.106, 5.378, 9.607], [-0.012, 5.39, 9.661], [3.103, 5.367, 9.66], [-4.644, 2.691, 9.664], [-1.553, 8.064, 9.675], [-1.553, 2.691, 9.684], [1.562, 2.692, 9.686], [1.551, 6.274, 10.266], [-3.103, 3.598, 10.264], [-1.57, 6.27, 10.265], [3.122, 3.579, 10.267], [0.005, 3.596, 10.281], [-1.559, 0.892, 10.278], [-6.206, 3.578, 10.28], [1.536, 6.251, 11.845], [-0.002, 3.723, 11.853], [-6.127, 3.516, 11.852], [-1.629, 0.773, 11.854], [-3.081, 3.899, 11.851], [-1.881, 6.154, 11.855], [3.427, 3.468, 11.857], [-3.135, 5.318, 13.504], [4.745, 4.848, 13.553], [-1.276, 4.085, 13.574], [0.786, 5.113, 13.591], [-5.134, 4.318, 13.588], [-5.286, 2.024, 13.602], [2.842, 6.12, 13.599], [0.513, 0.555, 13.65], [0.691, 2.786, 13.659], [-1.334, 1.828, 13.681], [-3.252, 2.993, 13.742], [2.65, 3.872, 13.758], [-1.07, 6.377, 13.767], [2.105, 5.038, 15.446], [0.079, 4.008, 15.438], [-1.938, 2.97, 15.453], [-3.978, 1.927, 15.445], [0.207, 6.281, 15.448], [-1.838, 5.232, 15.434], [-3.867, 4.216, 15.436], [-5.888, 3.169, 15.441], [-1.722, 7.529, 15.45], [4.034, 3.79, 15.429], [1.986, 2.745, 15.453], [-0.041, 1.723, 15.452], [4.135, 6.062, 15.441], [0.794, 5.101, 17.229], [-1.233, 4.069, 17.23], [-3.266, 3.032, 17.237], [-5.297, 2.001, 17.231], [-1.114, 6.344, 17.238], [-3.147, 5.309, 17.213], [-5.177, 4.272, 17.231], [0.557, 0.55, 17.236], [4.735, 4.896, 17.225], [2.706, 3.861, 17.237], [0.675, 2.827, 17.238], [-1.357, 1.791, 17.238], [2.827, 6.136, 17.232], [2.107, 5.032, 19.016], [0.078, 3.999, 19.014], [-1.953, 2.964, 19.018], [-3.984, 1.929, 19.016], [0.196, 6.274, 19.016], [-1.835, 5.24, 19.011], [-3.864, 4.206, 19.011], [-5.896, 3.17, 19.015], [-1.716, 7.516, 19.016], [4.02, 3.79, 19.011], [1.988, 2.756, 19.017], [-0.043, 1.722, 19.019], [4.139, 6.067, 19.014], [0.792, 5.101, 20.795], [-1.239, 4.067, 20.801], [-3.267, 3.034, 20.799], [-5.3, 1.998, 20.802], [-1.118, 6.341, 20.806], [-3.152, 5.31, 20.795], [-5.181, 4.271, 20.798], [0.553, 0.551, 20.801], [4.736, 4.894, 20.799], [2.704, 3.86, 20.802], [0.674, 2.827, 20.806], [-1.36, 1.789, 20.802], [2.822, 6.136, 20.805]]}, "structure_relaxed_in_r2scan": {"lattice_angstrom": [[6.212, 5.38, 0.0], [-7.765, 2.69, 0.0], [-0.775, -2.919, 37.091]], "species": ["Be", "Be", "Be", "Be", "Be", "Be", "Be", "Be", "Be", "Be", "Be", "Be", "Be", "Be", "Be", "Be", "Be", "Be", "Be", "Be", "Be", "Be", "Be", "Be", "Be", "Be", "Al", "Al", "Al", "Al", "Al", "Al", "Al", "N", "N", "N", "N", "N", "N", "N", "Al", "Al", "Al", "Al", "Al", "Al", "Al", "N", "N", "N", "N", "N", "N", "N", "Al", "Al", "Al", "Al", "Al", "Al", "Al", "N", "N", "N", "N", "N", "N", "N", "Al", "Al", "Al", "Al", "Al", "Al", "Al", "N", "N", "N", "N", "N", "N", "N", "Al", "Al", "Al", "Al", "Al", "Al", "Al", "N", "N", "N", "N", "N", "N", "N", "Al", "Al", "Al", "Al", "Al", "Al", "Al", "N", "N", "N", "N", "N", "N", "N", "Al", "Al", "Al", "Al", "Al", "Al", "Al", "N", "N", "N", "N", "N", "N", "N", "Al", "Al", "Al", "Al", "Al", "Al", "Al", "N", "N", "N", "N", "N", "N", "N", "Al", "Al", "Al", "Al", "Al", "Al", "Al", "N", "N", "N", "N", "N", "N", "N", "Be", "Be", "Be", "Be", "Be", "Be", "Be", "Be", "Be", "Be", "Be", "Be", "Be", "Be", "Be", "Be", "Be", "Be", "Be", "Be", "Be", "Be", "Be", "Be", "Be", "Be", "Be", "Be", "Be", "Be", "Be", "Be", "Be", "Be", "Be", "Be", "Be", "Be", "Be", "Be", "Be", "Be", "Be", "Be", "Be", "Be", "Be", "Be", "Be", "Be", "Be", "Be", "Be", "Be", "Be", "Be", "Be", "Be", "Be", "Be", "Be", "Be", "Be", "Be", "Be", "Be", "Be", "Be", "Be", "Be", "Be", "Be"], "cartesian_positions_angstrom": [[2.756, 5.691, -14.505], [-7.264, 2.788, -14.509], [-3.211, 4.848, -14.502], [-1.307, 3.618, -14.494], [0.609, 2.369, -14.497], [4.672, 4.442, -14.501], [0.736, 4.65, -14.496], [-5.251, 3.833, -14.49], [-3.317, 2.583, -14.494], [0.845, 6.914, -14.484], [2.647, 3.41, -14.483], [-1.182, 5.897, -14.482], [-1.422, 1.339, -14.482], [-4.631, 2.655, -12.751], [1.348, 3.462, -12.71], [5.416, 5.537, -12.71], [-2.503, 5.953, -12.704], [-0.561, 4.744, -12.702], [-0.71, 2.446, -12.707], [3.378, 4.538, -12.703], [-4.519, 4.929, -12.656], [-2.727, 1.419, -12.652], [-0.451, 6.997, -12.653], [-2.587, 3.684, -12.639], [1.45, 5.741, -12.635], [1.22, 1.216, -12.626], [-1.546, 8.066, -10.287], [3.106, 5.384, -10.289], [-4.657, 2.692, -10.296], [-3.108, 5.377, -10.289], [0.001, 5.383, -10.293], [1.554, 2.689, -10.292], [-1.554, 2.69, -10.295], [-0.0, 3.587, -9.665], [-1.553, 6.276, -9.661], [-1.551, 0.896, -9.664], [3.107, 3.588, -9.663], [1.553, 6.278, -9.664], [-6.211, 3.587, -9.663], [-3.105, 3.587, -9.662], [-0.001, 3.587, -7.767], [-1.553, 0.897, -7.765], [-1.554, 6.277, -7.763], [3.106, 3.588, -7.764], [1.552, 6.276, -7.765], [-6.213, 3.588, -7.764], [-3.105, 3.587, -7.764], [1.552, 2.691, -7.17], [-1.553, 2.69, -7.17], [6.212, 5.38, -7.169], [-0.001, 5.38, -7.169], [-4.659, 2.69, -7.172], [3.105, 5.381, -7.17], [-3.107, 5.38, -7.169], [-4.659, 2.69, -5.274], [-3.106, 5.38, -5.273], [-1.553, 2.69, -5.273], [-0.0, 5.38, -5.273], [-0.0, 0.001, -5.273], [1.552, 2.69, -5.273], [3.106, 5.38, -5.273], [-6.212, 3.587, -4.678], [3.106, 3.587, -4.677], [-3.106, 3.587, -4.677], [-1.553, 6.277, -4.677], [-1.553, 0.897, -4.677], [-0.0, 3.587, -4.677], [1.553, 6.277, -4.678], [-6.212, 3.586, -2.781], [3.106, 3.586, -2.781], [-3.106, 3.586, -2.781], [-1.553, 6.276, -2.781], [-1.553, 0.897, -2.781], [0.0, 3.586, -2.781], [1.553, 6.276, -2.781], [-4.659, 2.69, -2.193], [-3.106, 5.38, -2.193], [-1.553, 2.69, -2.193], [0.0, 5.38, -2.193], [0.0, 0.0, -2.193], [1.553, 2.69, -2.193], [3.106, 5.38, -2.193], [-4.659, 2.69, -0.294], [-3.106, 5.38, -0.294], [-1.553, 2.69, -0.294], [0.0, 5.38, -0.294], [0.0, 0.0, -0.294], [1.553, 2.69, -0.294], [3.106, 5.38, -0.294], [-6.212, 3.586, 0.294], [3.106, 3.586, 0.294], [-3.106, 3.586, 0.294], [-1.553, 6.276, 0.294], [-1.553, 0.897, 0.294], [0.0, 3.586, 0.294], [1.553, 6.276, 0.294], [-6.212, 3.586, 2.193], [3.106, 3.586, 2.193], [-3.106, 3.586, 2.193], [-1.553, 6.276, 2.193], [-1.553, 0.897, 2.193], [0.0, 3.586, 2.193], [1.553, 6.276, 2.193], [-4.659, 2.69, 2.781], [-3.106, 5.38, 2.781], [-1.553, 2.69, 2.781], [0.0, 5.38, 2.781], [0.0, 0.0, 2.781], [1.553, 2.69, 2.781], [3.106, 5.38, 2.781], [-4.66, 2.687, 4.677], [-3.107, 5.376, 4.682], [-1.553, 2.686, 4.677], [-0.0, 5.376, 4.677], [0.0, -0.002, 4.678], [1.551, 2.688, 4.677], [3.105, 5.377, 4.678], [-6.212, 3.585, 5.277], [3.101, 3.584, 5.272], [-3.106, 3.579, 5.272], [-1.55, 6.275, 5.271], [-1.553, 0.893, 5.276], [-0.002, 3.583, 5.278], [1.552, 6.273, 5.272], [-1.551, 6.273, 7.167], [3.098, 3.581, 7.168], [-3.105, 3.576, 7.168], [1.55, 6.27, 7.166], [-1.552, 0.891, 7.174], [-6.214, 3.584, 7.175], [-0.002, 3.579, 7.177], [-3.108, 5.374, 7.729], [3.102, 5.376, 7.765], [0.002, 5.373, 7.772], [-4.662, 2.681, 7.768], [6.213, 5.375, 7.774], [-1.552, 2.681, 7.779], [1.548, 2.683, 7.783], [-3.11, 5.372, 9.616], [-0.013, 5.383, 9.669], [3.098, 5.358, 9.66], [-4.647, 2.683, 9.663], [-1.553, 8.049, 9.675], [-1.565, 2.68, 9.683], [1.558, 2.69, 9.69], [1.552, 6.268, 10.263], [-3.11, 3.583, 10.219], [-1.563, 6.262, 10.221], [3.112, 3.578, 10.223], [-0.006, 3.586, 10.273], [-1.56, 0.879, 10.257], [-6.208, 3.572, 10.268], [1.569, 6.275, 11.846], [-0.051, 3.682, 11.851], [-6.133, 3.518, 11.845], [-1.624, 0.75, 11.834], [-3.11, 4.039, 11.786], [-1.986, 6.048, 11.796], [3.54, 3.386, 11.797], [-3.134, 5.327, 13.438], [4.776, 4.846, 13.522], [-1.282, 4.098, 13.552], [0.785, 5.139, 13.595], [-5.127, 4.343, 13.561], [-5.265, 2.038, 13.604], [2.861, 6.127, 13.592], [0.525, 0.582, 13.646], [0.686, 2.802, 13.657], [-1.319, 1.836, 13.656], [-3.26, 2.98, 13.678], [2.632, 3.911, 13.682], [-1.019, 6.401, 13.692], [2.106, 5.04, 15.428], [0.074, 4.014, 15.44], [-1.95, 2.983, 15.428], [-3.977, 1.944, 15.418], [0.209, 6.288, 15.426], [-1.835, 5.261, 15.408], [-3.86, 4.222, 15.414], [-5.888, 3.193, 15.431], [-1.716, 7.534, 15.422], [4.021, 3.796, 15.409], [1.984, 2.768, 15.436], [-0.04, 1.74, 15.44], [4.14, 6.069, 15.426], [0.8, 5.122, 17.214], [-1.23, 4.088, 17.216], [-3.263, 3.047, 17.224], [-5.29, 2.022, 17.22], [-1.105, 6.366, 17.228], [-3.142, 5.324, 17.192], [-5.17, 4.288, 17.213], [0.561, 0.571, 17.223], [4.744, 4.913, 17.204], [2.708, 3.886, 17.225], [0.684, 2.845, 17.223], [-1.349, 1.814, 17.224], [2.83, 6.159, 17.22], [2.109, 5.041, 19.008], [0.076, 4.007, 19.015], [-1.955, 2.975, 19.014], [-3.98, 1.94, 19.005], [0.197, 6.284, 19.009], [-1.834, 5.252, 19.0], [-3.866, 4.214, 19.005], [-5.897, 3.185, 19.015], [-1.716, 7.53, 19.006], [4.02, 3.802, 19.009], [1.991, 2.769, 19.008], [-0.041, 1.732, 19.013], [4.138, 6.077, 19.012], [0.799, 5.121, 20.799], [-1.232, 4.085, 20.806], [-3.263, 3.049, 20.802], [-5.292, 2.017, 20.804], [-1.11, 6.362, 20.812], [-3.142, 5.325, 20.794], [-5.174, 4.293, 20.799], [0.56, 0.566, 20.802], [4.741, 4.916, 20.794], [2.711, 3.883, 20.81], [0.679, 2.844, 20.807], [-1.351, 1.812, 20.805], [2.83, 6.155, 20.807]]}}, {"contact_face": "(0001)", "contact_strains_percent": [3.7, 3.7], "area_angstrom2": 33.4, "formula": "Al36Be53N36", "electron_barrier_eV": 2.21, "hole_barrier_eV": 3.39, "interface_energy_J_per_m2": 1.87, "rough_electron_barrier_at_the_opposite_face_eV": 2.71, "k_mesh": [6, 6, 1], "largest_force_eV_per_angstrom": 0.032, "relaxation_settled": true, "thickest_mixed_layer_angstrom": 0.0, "contact_atoms": 53, "contact_atoms_over_3.6_angstrom_from_the_semiconductors": 36, "structure_from_the_learned_potential": {"lattice_angstrom": [[6.212, 0.0, 0.0], [3.106, 5.38, 0.0], [-0.897, 2.602, 37.041]], "species": ["Be", "Be", "Be", "Be", "Be", "Be", "Be", "Be", "Be", "Be", "Be", "Be", "Be", "Be", "Al", "Al", "Al", "Al", "N", "N", "N", "N", "Al", "Al", "Al", "Al", "N", "N", "N", "N", "Al", "Al", "Al", "Al", "N", "N", "N", "N", "Al", "Al", "Al", "Al", "N", "N", "N", "N", "Al", "Al", "Al", "Al", "N", "N", "N", "N", "Al", "Al", "Al", "Al", "N", "N", "N", "N", "Al", "Al", "Al", "Al", "N", "N", "N", "N", "Al", "Al", "Al", "Al", "N", "N", "N", "N", "Al", "Al", "Al", "Al", "N", "N", "N", "N", "Be", "Be", "Be", "Be", "Be", "Be", "Be", "Be", "Be", "Be", "Be", "Be", "Be", "Be", "Be", "Be", "Be", "Be", "Be", "Be", "Be", "Be", "Be", "Be", "Be", "Be", "Be", "Be", "Be", "Be", "Be", "Be", "Be", "Be", "Be", "Be", "Be", "Be", "Be"], "cartesian_positions_angstrom": [[4.658, 2.642, -14.5], [4.227, 0.351, -14.482], [6.447, 1.119, -14.477], [6.86, 3.416, -14.48], [2.89, 4.165, -14.48], [5.087, 4.954, -14.477], [2.443, 1.857, -14.475], [1.954, 3.145, -12.733], [5.578, 0.053, -12.732], [6.444, 4.74, -12.728], [5.992, 2.396, -12.669], [4.209, 3.927, -12.669], [3.772, 1.617, -12.666], [1.552, 0.85, -12.587], [4.659, 2.689, -10.279], [7.745, 2.687, -10.265], [3.117, 5.364, -10.264], [3.113, 0.018, -10.264], [6.205, 3.597, -9.674], [3.099, 3.574, -9.674], [1.553, 0.896, -9.673], [4.672, 0.896, -9.674], [6.209, 3.589, -7.743], [3.104, 3.582, -7.743], [4.662, 0.898, -7.743], [1.552, 0.896, -7.742], [7.761, 2.689, -7.18], [3.107, 0.002, -7.179], [3.107, 5.376, -7.18], [4.659, 2.689, -7.177], [0.001, -0.001, -5.263], [7.764, 2.69, -5.263], [6.213, 5.38, -5.263], [4.659, 2.69, -5.262], [4.659, 0.896, -4.689], [6.211, 3.586, -4.689], [1.553, 0.896, -4.689], [3.105, 3.585, -4.689], [4.659, 0.897, -2.781], [6.212, 3.586, -2.781], [1.553, 0.897, -2.781], [3.106, 3.586, -2.781], [0.0, 0.0, -2.193], [7.765, 2.69, -2.193], [6.212, 5.38, -2.193], [4.659, 2.69, -2.193], [0.0, 0.0, -0.294], [7.765, 2.69, -0.294], [6.212, 5.38, -0.294], [4.659, 2.69, -0.294], [4.659, 0.897, 0.294], [6.212, 3.586, 0.294], [1.553, 0.897, 0.294], [3.106, 3.586, 0.294], [4.659, 0.897, 2.193], [6.212, 3.586, 2.193], [1.553, 0.897, 2.193], [3.106, 3.586, 2.193], [0.0, 0.0, 2.781], [7.765, 2.69, 2.781], [6.212, 5.38, 2.781], [4.659, 2.69, 2.781], [0.002, -0.0, 4.672], [7.765, 2.689, 4.672], [6.213, 5.381, 4.672], [4.66, 2.69, 4.674], [4.661, 0.894, 5.279], [6.213, 3.588, 5.279], [1.553, 0.896, 5.288], [3.104, 3.586, 5.279], [4.663, 0.891, 7.162], [3.099, 3.586, 7.162], [6.215, 3.593, 7.162], [1.553, 0.897, 7.177], [4.659, 2.69, 7.755], [3.112, 0.004, 7.795], [3.107, 5.373, 7.795], [7.759, 2.692, 7.795], [4.661, 2.69, 9.613], [3.123, 0.011, 9.679], [3.109, 5.361, 9.679], [7.75, 2.698, 9.68], [1.554, 0.897, 10.265], [4.68, 0.91, 10.27], [6.191, 3.597, 10.27], [3.109, 3.562, 10.27], [4.815, 1.197, 11.847], [5.871, 3.567, 11.847], [3.292, 3.302, 11.846], [1.556, 0.896, 11.848], [4.658, 2.688, 13.485], [2.464, 1.907, 13.584], [5.079, 4.98, 13.584], [6.434, 1.176, 13.584], [4.174, 0.299, 13.702], [2.83, 4.303, 13.704], [6.966, 3.458, 13.706], [3.767, 5.256, 15.419], [2.872, 0.631, 15.417], [5.099, 1.414, 15.408], [3.334, 2.938, 15.408], [7.326, 2.167, 15.42], [5.534, 3.704, 15.408], [7.761, 4.478, 15.454], [6.428, 1.149, 17.202], [2.437, 1.916, 17.201], [4.654, 2.685, 17.185], [2.882, 4.224, 17.208], [6.872, 3.45, 17.209], [5.096, 4.99, 17.201], [4.207, 0.381, 17.207], [3.765, 5.248, 18.984], [2.877, 0.634, 18.982], [5.095, 1.405, 18.978], [3.323, 2.939, 18.978], [7.317, 2.171, 18.983], [5.539, 3.708, 18.979], [7.758, 4.478, 18.989], [6.422, 1.147, 20.764], [2.431, 1.914, 20.763], [4.65, 2.685, 20.762], [2.876, 4.219, 20.765], [6.868, 3.453, 20.77], [5.095, 4.991, 20.764], [4.207, 0.379, 20.764]]}, "structure_relaxed_in_r2scan": {"lattice_angstrom": [[6.212, 0.0, 0.0], [3.106, 5.38, 0.0], [-0.887, 2.612, 37.048]], "species": ["Be", "Be", "Be", "Be", "Be", "Be", "Be", "Be", "Be", "Be", "Be", "Be", "Be", "Be", "Al", "Al", "Al", "Al", "N", "N", "N", "N", "Al", "Al", "Al", "Al", "N", "N", "N", "N", "Al", "Al", "Al", "Al", "N", "N", "N", "N", "Al", "Al", "Al", "Al", "N", "N", "N", "N", "Al", "Al", "Al", "Al", "N", "N", "N", "N", "Al", "Al", "Al", "Al", "N", "N", "N", "N", "Al", "Al", "Al", "Al", "N", "N", "N", "N", "Al", "Al", "Al", "Al", "N", "N", "N", "N", "Al", "Al", "Al", "Al", "N", "N", "N", "N", "Be", "Be", "Be", "Be", "Be", "Be", "Be", "Be", "Be", "Be", "Be", "Be", "Be", "Be", "Be", "Be", "Be", "Be", "Be", "Be", "Be", "Be", "Be", "Be", "Be", "Be", "Be", "Be", "Be", "Be", "Be", "Be", "Be", "Be", "Be", "Be", "Be", "Be", "Be"], "cartesian_positions_angstrom": [[4.656, 2.64, -14.519], [4.22, 0.347, -14.502], [6.447, 1.11, -14.498], [6.859, 3.41, -14.499], [2.89, 4.166, -14.5], [5.09, 4.953, -14.494], [2.438, 1.857, -14.495], [1.966, 3.15, -12.735], [5.568, 0.056, -12.736], [6.448, 4.721, -12.727], [5.992, 2.388, -12.678], [4.219, 3.917, -12.679], [3.771, 1.62, -12.675], [1.554, 0.845, -12.613], [4.658, 2.69, -10.284], [7.753, 2.689, -10.29], [3.112, 5.371, -10.289], [3.11, 0.01, -10.289], [6.208, 3.591, -9.661], [3.102, 3.582, -9.662], [1.552, 0.897, -9.665], [4.664, 0.898, -9.662], [6.211, 3.588, -7.761], [3.105, 3.585, -7.761], [4.66, 0.897, -7.761], [1.553, 0.897, -7.763], [7.763, 2.69, -7.171], [3.106, 0.002, -7.171], [3.106, 5.379, -7.171], [4.659, 2.69, -7.17], [0.0, -0.0, -5.272], [7.764, 2.69, -5.272], [6.212, 5.38, -5.272], [4.659, 2.69, -5.271], [4.659, 0.897, -4.679], [6.212, 3.587, -4.679], [1.553, 0.897, -4.679], [3.106, 3.586, -4.679], [4.659, 0.897, -2.781], [6.212, 3.586, -2.781], [1.553, 0.897, -2.781], [3.106, 3.586, -2.781], [0.0, 0.0, -2.193], [7.765, 2.69, -2.193], [6.212, 5.38, -2.193], [4.659, 2.69, -2.193], [0.0, 0.0, -0.294], [7.765, 2.69, -0.294], [6.212, 5.38, -0.294], [4.659, 2.69, -0.294], [4.659, 0.897, 0.294], [6.212, 3.586, 0.294], [1.553, 0.897, 0.294], [3.106, 3.586, 0.294], [4.659, 0.897, 2.193], [6.212, 3.586, 2.193], [1.553, 0.897, 2.193], [3.106, 3.586, 2.193], [0.0, 0.0, 2.781], [7.765, 2.69, 2.781], [6.212, 5.38, 2.781], [4.659, 2.69, 2.781], [0.0, -0.001, 4.679], [7.763, 2.688, 4.679], [6.211, 5.379, 4.679], [4.658, 2.689, 4.683], [4.659, 0.893, 5.27], [6.213, 3.587, 5.27], [1.552, 0.896, 5.277], [3.102, 3.586, 5.27], [4.66, 0.889, 7.168], [3.099, 3.585, 7.168], [6.214, 3.589, 7.168], [1.552, 0.894, 7.18], [4.657, 2.688, 7.731], [3.107, 0.001, 7.776], [3.105, 5.374, 7.774], [7.76, 2.689, 7.775], [4.656, 2.686, 9.611], [3.12, -0.0, 9.684], [3.096, 5.361, 9.681], [7.752, 2.7, 9.683], [1.549, 0.893, 10.255], [4.668, 0.907, 10.237], [6.192, 3.587, 10.236], [3.109, 3.566, 10.236], [4.758, 1.321, 11.803], [5.792, 3.445, 11.798], [3.428, 3.295, 11.8], [1.536, 0.886, 11.836], [4.66, 2.689, 13.437], [2.473, 1.922, 13.564], [5.092, 4.972, 13.568], [6.415, 1.171, 13.564], [4.172, 0.306, 13.666], [2.84, 4.306, 13.658], [6.976, 3.452, 13.659], [3.766, 5.26, 15.402], [2.874, 0.643, 15.403], [5.095, 1.419, 15.399], [3.337, 2.948, 15.396], [7.324, 2.169, 15.403], [5.542, 3.71, 15.394], [7.763, 4.483, 15.421], [6.431, 1.15, 17.191], [2.442, 1.919, 17.189], [4.657, 2.69, 17.168], [2.883, 4.231, 17.196], [6.882, 3.453, 17.2], [5.101, 4.996, 17.192], [4.209, 0.381, 17.196], [3.767, 5.253, 18.973], [2.879, 0.642, 18.978], [5.099, 1.408, 18.975], [3.326, 2.949, 18.973], [7.318, 2.177, 18.977], [5.545, 3.716, 18.973], [7.762, 4.483, 18.978], [6.433, 1.154, 20.762], [2.443, 1.918, 20.759], [4.656, 2.689, 20.749], [2.881, 4.227, 20.761], [6.878, 3.457, 20.77], [5.102, 4.995, 20.762], [4.214, 0.385, 20.759]]}}], "run_times": ["structure search with the learned potential PET-MAD, 3 runs (125 to 237 atoms): 849 to 1,995 s each on 16 vCPUs (AMD EPYC).", "r²SCAN relaxation in our DFT code, 3 runs (125 to 237 atoms): 222 to 320 s each on 16 vCPUs (Intel Xeon).", "r²SCAN single point in our DFT code (237 atoms): 1,152 s on 16 vCPUs (Intel Xeon).", "r²SCAN single point in our DFT code, 2 runs (125 to 224 atoms): 214 to 256 s each on 16 vCPUs (Intel Xeon)."]}